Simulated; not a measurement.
{"formula": "Ba3Pt2Ag2Zn4", "space_group": "P-3m1", "property": "optical response and colour of a metal", "method": {"name": "r²SCAN", "program": "dft", "known_error": "In our tests on 21 metals, its reflectance near 633 nm missed the measured one by 4 percentage points in the median, but by 19 to 28 in copper, TiN and AuAl₂, and in an earlier test by 38 in VN."}, "notes": ["The spectrum is that of independent particles, without local fields or spin–orbit coupling. The free electrons' damping isn't calculated, but taken as 0.1 eV. The transitions between bands are smeared by 0.1 eV, and their lifetimes, which would smooth peaks and dips, are left out.", "A reflectance is a flat surface's at normal incidence, and the colour is that of its mirror reflection in daylight. They and ε are means over polarisations. The film is free-standing and has that mean ε, and the sunlight is AM1.5G. The sphere is far smaller than the wavelength, and a value for a range is a mean over photon energy. The dip is the lowest clear local minimum from 390 to 750 nm, and its place is only rough.", "The lowest plasmon is taken as the first energy at which ε₁ rises through zero with an ε₂ under 2, or under 5 if that zero is sharp. The strongest peak of energy loss can lie far higher."], "structure": {"cell": {"a": 4.487, "c": 16.477}, "sites": [["Ba", "1a", 0, 0, 0], ["Ba", "2c", 0, 0, 0.2731], ["Pt", "2d", "1/3", "2/3", 0.137], ["Ag", "2d", "1/3", "2/3", 0.5847], ["Zn", "2d", "1/3", "2/3", 0.4259], ["Zn", "2d", "1/3", "2/3", 0.8627]], "relaxed_in": "r²SCAN", "starting_structure": "a calculated one from the Alexandria database"}, "values": {"unscreened_plasma_energy_of_free_electrons_eV": 3.84, "least_unscreened_plasma_energy_over_polarisations_eV": 2.67, "polarisation_of_plasmon_and_onset": "across c", "lowest_plasmon_eV": 6.8, "interband_onset_eV": null, "reflectance_percent": {"450 nm": 48, "550 nm": 57, "633 nm": 56, "650 nm": 56}, "permittivity_at_633_nm": {"ε1": -4.8, "ε2": 16}, "dip_in_reflectance": {"wavelength_nm": 440, "reflectance_percent": 46}, "interband_ε2": {"0.5 eV": 54, "0.75 eV": 33, "1 eV": 20, "1.25 eV": 18, "1.5 eV": 19, "2 eV": 16, "3 eV": 9.7, "5 eV": 2.8}, "plasmonic_quality_−ε1/ε2_at_633_nm": 0.3, "colour_CIELAB": {"L*": 79, "a*": -2, "b*": 7, "C*": 7}, "sunlight_absorbed_by_an_opaque_piece_percent": 42, "daylight_through_a_10_nm_film_percent": 33, "width_of_hyperbolic_range_eV": 0.0, "absorption_of_a_small_sphere_in_water_um2_per_um3": {"400 to 700 nm": 24, "700 to 1350 nm": 7.1}, "mean_interband_ε2_from_800_to_2500_nm": 26}, "ground_state": {"method": "r²SCAN", "program": "dft", "energy_above_hull_meV_per_atom": 107, "magnetic_order": "none"}, "notes_on_the_results": {"notes": ["The free electrons' plasma energy is 3.84 eV (4.3 across c and 2.7 along c). The plasmon is given for light polarised across c, where the crystal conducts best. With the transitions between bands, the lowest plasmon lies at 6.80 eV, where that polarisation's ε₁ rises through zero and ε₂, with the free electrons' part, is 1.7. By axis, the lowest plasmons are: 6.80 eV across c and none under 8 eV (a zero at 1.08 eV is too damped) along c.", "Up to 8 eV, the mean ε₂ of the transitions between bands has a local peak of 3.0 at 6.5 eV. For light polarised across c, the ε₂ of the transitions between bands is already over 1 at 0.3 eV, the lowest energy that is looked at, so no onset is given. A clear window, in which it stays under 1 just above the plasmon, is looked for only where the plasmon lies under 5 eV.", "At 633 nm, by axis, ε is −6.5 + 19i across c and −1.5 + 11i along c. Depending on the polarisation, it reflects 60% across c and 47% along c, a contrast of 13 points.", "Between 0.5 and 5 eV, a small sphere of it in water absorbs with its most prominent peak at 4.58 eV, where its cross-section for each volume is 146 μm² per μm³ and ε is −3.1 + 3.0i for the polarisation that absorbs most. The sphere's plasmon needs ε₁ near −3.5 and a small ε₂.", "From 5.24 eV to 6.57 eV, ε₁ is negative for one polarisation and positive for another, and that is the widest of several such stretches. But to count as hyperbolic it has to be larger in size than ε₂ in both, and no such range is 0.05 eV wide. Within that stretch it comes nearest at 5.64 eV, where ε is −1.1 + 2.0i across c and 1.4 + 2.9i along c."]}, "run_times": {"this_property": ["r²SCAN single point with independent-particle optics (11 atoms, 225 k-points, 183 bands, k·p interpolation between the k-points): 1.9 min on 4 vCPUs (Intel Xeon)."]}}